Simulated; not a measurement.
{"formula": "YPO4", "space_group": "I4_1/amd", "property": "each d shell's own U and V, and the gap and moments with them", "method": {"name": "linear response for U and V in r²SCAN, starting from the crystal as relaxed in r²SCAN", "program": "dft", "settings": {"element": "Y"}, "run_in": "r²SCAN+U+V", "as_run": ["The DFT code calculated U and V by linear response in r²SCAN, without spin and with no atom moved, and repeated that until they were self-consistent."], "by_quantity": ["band gap: r²SCAN with its own U and V"], "in_general": "U, the repulsion within a d shell, and V, that with the ligands' p shells, come from their occupations' response to shifted levels, self-consistently in r²SCAN, on the ground state's structure and magnetic order. A U belongs to its functional and orbitals, here the 2+ ions'. Gaps missed measured ones by 0.4 eV on average in chlorides, bromides and chalcogenides, and 1 in oxides. MnF₂'s is over 3 eV too narrow. The DFT code calculates the states, their responses and each U and V. Our own scripts take means, gaps and orbitals' shares from its outputs, and the middle of any V that it gives only as a range.", "caveats": ["U and V are calculated, but the orbitals on which they act were chosen here partly for giving gaps nearer to some measured ones, perhaps including this crystal's."]}, "notes": ["The DFT code calculated U and V by linear response in r²SCAN, without spin and with no atom moved, and repeated that until they were self-consistent."], "values": {"mean_U_by_linear_response_in_r²SCAN_in_eV": 2.92, "mean_V_to_the_ligands_by_linear_response_in_r²SCAN_in_eV": 0.84, "band_gap_by_r²SCAN+U+V_in_eV": 6.94, "band_gap_by_r²SCAN+U_with_its_own_U_and_no_V_in_eV": 6.9, "largest_moment_of_an_atom_by_r²SCAN+U+V_in_μB": 0}, "structure": {"origin_choice": 2, "cell": {"a": 6.904, "c": 6.026}, "sites": [["Y", "4a", 0, 0.75, 0.125], ["P", "4b", 0, 0.25, 0.375], ["O", "16h", 0, 0.0754, 0.2157]], "relaxed_in": "r²SCAN", "starting_structure": "a measured one from the Crystallography Open Database"}, "notes_on_the_results": {"notes": ["U: Y 2.92 eV. V: Y–O 0.99 eV at 2.31 Å and 0.69 eV at 2.38 Å.", "Raising the d levels of one Y atom drives electrons out of its shell at 0.142 per eV with the potential held, and at 0.106 once the other electrons have responded. U is roughly the difference of those two rates' reciprocals.", "Occupations of the natural d orbitals, out of 1: Y, 1.09 electrons, 0.14, 0.11 × 3, 0.07 of each spin.", "Band gap: U and V give 6.94 eV, the same U alone gives 6.90 eV, and plain r²SCAN gives 6.59 eV.", "Within 0.3 eV of the k-mesh's band edges, the valence band is 99% O p, and the conduction band 6% Y d and 92% other orbitals. Here d is counted on the 2+ ions' orbitals, and the other orbitals are all the rest, such as s bands and the other cations' empty shells."]}, "run_times": {"this_calculation": ["r²SCAN+U+V self-consistent Hubbard parameters by DFPT with ground states and bands (12 atoms, 2×2×2 k-mesh, 4-point q-mesh): 2.5 min on 4 vCPUs (Intel Xeon)."]}}